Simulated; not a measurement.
{"formula": "ZnC6H2O4N2·2H2O", "space_group": "P-1", "property": "lattice thermal conductivity", "of": {"temperature_K": 300}, "method": {"name": "the phonons' Boltzmann equation with three-phonon, four-phonon and isotope scattering, and wave-like tunnelling between branches, on forces from r²SCAN+rVV10", "program": "The DFT code, phono3py 4.13 and FourPhonon 1.3, with our own scripts for the force constants", "known_error": "Our test against measurement left out runs that failed such a check."}, "notes": ["An element's sites are numbered in the order in which the structure lists them.", "Wavevectors q are in the reciprocal axes of the conventional cell.", "The remaining notes are on the crystal's structure and ground state.", "The gap in r²SCAN+rVV10 is typically 20 to 30% too narrow, by our tests."], "caution": "Some of these results are doubtful; see the notes after them.", "structure": {"cell": {"a": 4.973, "b": 6.392, "c": 7.007, "alpha": 100.38, "beta": 102.99, "gamma": 112.57}, "sites": [["Zn", "1a", 0, 0, 0], ["C", "2i", 0.0938, 0.8758, 0.3796], ["C", "2i", 0.1058, 0.8575, 0.576], ["C", "2i", 0.2151, 0.7454, 0.247], ["O", "2i", 0.1916, 0.7724, 0.0697], ["O", "2i", 0.3351, 0.6288, 0.3233], ["O", "2i", 0.4365, 0.287, 0.1323], ["N", "2i", 0.0132, 0.9832, 0.695], ["H", "2i", 0.1978, 0.7459, 0.6371], ["H", "2i", 0.4274, 0.436, 0.1912], ["H", "2i", 0.4182, 0.6934, 0.9452]], "relaxed_in": "r²SCAN+rVV10", "starting_structure": "a measured one from the Crystallography Open Database"}, "values": {"conductivity_W_per_m_K": null}, "ground_state": {"method": "r²SCAN+rVV10", "program": "dft", "energy_above_hull_meV_per_atom": 150, "magnetic_order": "none"}, "notes_on_the_results": {"notes": ["The conductivity isn't settled, since much of the heat would pass by tunnelling between modes, which this method overestimates in a crystal of weakly bound layers, chains or molecules.", "The solution itself came to 2.04 W/(m K), as a mean over directions. That and the figures below may be far off, and count as no values. The force constants were fitted to the forces in 142 randomly displaced supercells, with Born charges found by perturbation theory with r²SCAN.", "By direction, the solution came to 2.48 W/(m K) along a, 2.00 along b and 2.58 along c, and its principal values are 0.81, 1.53 and 3.78. The lowest lies 25° from the normal to b and c. Across weak bonds the value is the least sure: in three layered crystals, other random supercells moved it by 11 to 24%, and the ratio of the best direction to the worst by up to 37%. The middle principal value, 1.53, may be too high, since 33% of it is tunnelling between modes, which this method overestimates across weakly bound chains or molecules.", "The heat capacity is 2.09 MJ/(m³ K). In displacements as large as classical thermal motion's, the cubic forces are 13% of the harmonic ones. The strongest bonds set that figure, which says little of a loosely held atom. Over all the modes, most of which carry little heat, the phonons' widths are on average 7.6% of their frequencies, and would be 2.4% without four-phonon scattering. Four-phonon collisions make 35% of the scattering of those that carry the heat.", "Half of the heat is carried by phonons below 58 cm⁻¹, and nine tenths below 211, in a spectrum that reaches 3433 and whose widest gap runs from 1707 to 3187. Half is carried by free paths of over 11 nm, in modes that hold 0.79% of the heat capacity. Half is carried by phonons that are faster than 2.8 km/s, and half by those that live longer than 3.3 ps. These medians follow whichever modes still carry the heat, so more scattering can raise them. Those figures are of the mean over directions. In the worst one, half of the heat is carried by modes that hold 0.37% of the heat capacity, and the carriers' velocities have a median component that way of 1.4 km/s, and their lifetimes a median of 5.2 ps. In the best, those are 0.48%, 2.9 km/s and 3.1 ps.", "By frequency, in steps of 50 cm⁻¹ from zero, the shares of the heat are 45, 37, 5, 2, 3 and 3%, with 4% above 300. By branch, counted from the lowest at each wavevector, the first 6 carry 18, 24, 38, 3, 1 and 1%, and the other 57 together 15%.", "These are the 8 modes with the largest shares of the heat on this mesh of 315 wavevectors, each with its number of equivalent wavevectors, its frequency, speed and lifetime, and their joint share: branch 3 at q = (1/9, 0, 0), ×2, 33 cm⁻¹, 6.3 km/s, 15 ps, 8.8%; branch 3 at q = (0, 1/7, 0), ×2, 39 cm⁻¹, 6.5 km/s, 12 ps, 7.4%; branch 3 at q = (0, 0, 1/5), ×2, 69 cm⁻¹, 7.3 km/s, 2.5 ps, 2.5%; branch 3 at q = (1/9, −1/7, 0), ×2, 58 cm⁻¹, 6.9 km/s, 3.4 ps, 2.5%; branch 3 at q = (0, 1/7, −1/5), ×2, 62 cm⁻¹, 6.0 km/s, 3.3 ps, 2.1%; branch 2 at q = (0, 0, 1/5), ×2, 36 cm⁻¹, 3.5 km/s, 7.8 ps, 1.8%; branch 1 at q = (1/9, 0, 0), ×2, 18 cm⁻¹, 2.3 km/s, 22 ps, 1.7%; branch 3 at q = (1/9, 1/7, −1/5), ×2, 71 cm⁻¹, 6.7 km/s, 2.5 ps, 1.6%. The modes nearest Γ also stand for the longer waves that the mesh misses, so their shares, and those of the lowest frequencies, depend on the mesh. The four-phonon rates are sampled at random, so the lifetime and share of a mode that is scattered mostly that way can be far off.", "It would be 53% higher without four-phonon scattering, the same with one isotope of each element, and the same by relaxation times, which treat every collision as resisting the flow. Tunnelling between modes gives 27% of it, or 0.54 W/(m K), which is left out of the shares of the heat above. Our own correction for the longest sound waves, which phono3py's mesh samples poorly, gives 13% of the conductivity. In grains of 100 nm, whose walls scatter every phonon, it is 1.76 W/(m K), or 86% as much. That includes 0.55 W/(m K) of tunnelling, which was calculated again with the walls' scattering added to the modes' widths. Of the heat in those grains, tunnelling aside, half is carried below 62 cm⁻¹ and nine tenths below 231, and the lowest three branches carry 76%. With tunnelling, the conductivity within such a grain is 2.08 W/(m K) along a, 1.74 along b and 2.27 along c. Tunnelling isn't calculated again for the mean values without four-phonon scattering and with one isotope of each element, but is held at 0.54 W/(m K).", "By the fitted force constants, the lowest optical mode at Γ is 104 cm⁻¹, with 44% of its kinetic energy on O (32% on O2), 34% on Zn and 17% on C; and the lowest mode of the waves that double the cell, at q = (0, 0, 1/2), is 36 cm⁻¹, with 43% of its kinetic energy on Zn and 40% on O (17% on O3 and 17% on O1). Under 40 cm⁻¹ the fit can be off by tens of cm⁻¹, and can hide a weak instability. A mode can be low because its atoms are heavy, so these shares needn't show which atom is held most loosely.", "At 300 K its phonons are strongly damped. Heat then also shifts their frequencies, which is left out, and can change the value by a third or more. The widths and the four-phonon share may be too high, and the conductivity too low, since the crystal has stiff bonds, with phonons up to 3433 cm⁻¹, and where such bonds swing, as in a molecular ion, this method can overstate four-phonon scattering. Hydrogen's zero-point motion is large, and its effect on the force constants is left out. In our test, r²SCAN gave LiH 1.5 times its measured conductivity, and NaH 3 times a pressed pellet's.", "A separate calculation of its harmonic spectrum, by frozen waves, found no imaginary mode at its own wavevectors.", "The remaining notes are on the crystal's structure and ground state.", "Its volume ends 6% smaller than in the measured structure from which it began. The calculation leaves out thermal and zero-point expansion."]}, "run_times": {"this_property": ["Drawing of randomly displaced supercells: 4 s on 4 vCPUs (AMD EPYC).", "r²SCAN+rVV10 single point, 136 runs: from 4 s (84 atoms, 4 k-points) to 14 s (105 atoms, 12 k-points) on 16 vCPUs, summing to 18 min.", "r²SCAN+rVV10 single point, 10 runs (63 atoms, 4 k-points): 11 to 17 s each on 4 vCPUs (AMD EPYC), summing to 2.2 min.", "r²SCAN DFPT permittivity and Born charges with their ground state (21 atoms, 96 k-points, further k-points of its own for the field's response): 17 s on 16 vCPUs (AMD EPYC).", "phono3py and FourPhonon, phonon Boltzmann transport with three-phonon scattering and randomly sampled four-phonon processes, after a fit of force constants to given forces (21 atoms, 315 three-phonon q-points): 15 min on 16 vCPUs (Intel Xeon).", "Together these used 9.1 vCPU-hours."]}}